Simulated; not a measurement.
{"formula": "BaLaAg2", "space_group": "Pmn2_1", "property": "relaxed structure and formation energy", "method": {"name": "r²SCAN", "program": "dft", "known_error": "On alloys and other crystals with few anions or none in our tests, it missed measured formation enthalpies by 0.05 eV per atom and volumes by 1.5% on average. Its competing phases and elements may have used any of our builds. Put on one zero, their energies agreed within 0.13 meV per atom in nine of ten, but about one magnetic run in fifty ended in another state."}, "notes": ["A learned potential took the relaxation's first steps, and DFT finished it. No distortion of lower symmetry was looked for, except any that an order of spins or orbitals brings, so the crystal may be unstable against one.", "The hull is built from a list of measured and predicted phases of these elements, in the same method. Most of those were relaxed by a learned potential and then loosely by DFT, which in a few left the potential's cell as it was.", "In our tests the cohesive energies of 22 transition metals missed by 0.4 eV per atom on average, and a compound carries its elements' errors in proportion.", "The states at the Fermi level are averaged over about 0.1 eV.", "A label such as Ag1 counts that element's sites, in the structure's order.", "The formation energy is relative to bcc Ba, double hcp La and fcc Ag."], "structure": {"cell": {"a": 5.038, "b": 8.246, "c": 6.168}, "sites": [["Ba", "2a", 0, 0.0672, 0], ["La", "2a", 0, 0.5611, 0.2184], ["Ag", "2a", 0, 0.2462, 0.4958], ["Ag", "2a", 0, 0.6863, 0.7277]], "relaxed_in": "r²SCAN", "before_relaxation": {"source": "a calculated one from the Open Quantum Materials Database", "space_group": "Pmn2_1", "cell": {"a": 5.051, "b": 8.011, "c": 6.19}, "sites": [["Ba", "2a", 0, 0.0679, 0], ["La", "2a", 0, 0.5652, 0.2203], ["Ag", "2a", 0, 0.2442, 0.4989], ["Ag", "2a", 0, 0.6834, 0.7256]]}}, "values": {"formation_energy_eV_per_atom": -0.234, "energy_above_hull_meV_per_atom": 33, "cohesive_energy_eV_per_atom": 3.16, "band_gap_eV": 0.0, "states_at_fermi_level_per_eV_per_atom": 0.9, "unenhanced_sommerfeld_coefficient_mJ_per_K2_per_mol_of_atoms": 2.12, "density_g_per_cm3": 6.38, "volume_Å3_per_atom": 32.03, "magnetic_order": "none", "dimensions_of_bonding": 3, "is_polar": true, "nearest_neighbours_Å": {"Ag–Ag": 3.06, "La–Ag": 3.11, "Ba–Ag": 3.4}, "neighbours": {"Ba": "7 Ag at 3.40 to 3.61 Å and 4 Ba at 4.13 Å", "La": "7 Ag at 3.11 to 3.31 Å", "Ag1": "2 Ag at 3.06 Å, 3 La (1 at 3.11 and 2 at 3.28 Å) and 4 Ba (1 at 3.40, 1 at 3.44 and 2 at 3.61 Å)", "Ag2": "2 Ag at 3.06 Å, 4 La (1 at 3.20, 2 at 3.24 and 1 at 3.31 Å) and 3 Ba (2 at 3.53 and 1 at 3.56 Å)"}, "lowest_mixture_of_other_formulas": [{"formula": "BaAg", "space_group": "Pnma", "share_of_atoms": 0.5, "formation_energy_eV_per_atom": -0.267, "structure_is_from": "the Materials Project"}, {"formula": "LaAg", "space_group": "Pnma", "share_of_atoms": 0.5, "formation_energy_eV_per_atom": -0.268, "structure_is_by_analogy": true}], "energy_above_that_mixture_meV_per_atom": 33}, "notes_on_the_results": {"notes": ["Another structure of this formula, one from Alexandria in space group P4/mmm, lies 10 meV per atom below the crystal. That structure has a formation energy of −0.244 eV per atom and 30.7 Å³ per atom, and is listed with 4 atoms in its primitive cell. On its own mesh of k-points, that structure's gap is zero in r²SCAN.", "No lower state came from starting with parallel or opposed spins."]}, "run_times": {"relaxation_and_ground_state": ["The learned potential PET-MAD, first guess at the structure, which DFT may not use (8 atoms): 11 s on 4 vCPUs (AMD EPYC).", "r²SCAN single point, 9 runs (8 atoms): from 15 s (120 k-points, light settings) to 51 s (120 k-points, spin-polarised, light settings) on 4 vCPUs (AMD EPYC), summing to 5.0 min.", "r²SCAN single point, 4 runs (16 atoms, 72 k-points, spin-polarised, light settings): 34 to 52 s each on 16 vCPUs (AMD EPYC), summing to 2.8 min.", "r²SCAN relaxation (8 atoms, 160 k-points, 6 steps): 16 s on 16 vCPUs (AMD EPYC).", "r²SCAN single point with band energies (8 atoms, 180 k-points, bands at 180 k-points): 15 s on 16 vCPUs (AMD EPYC).", "Together these used 73 vCPU-minutes."]}}